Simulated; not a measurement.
{"formula": "C5H5NCl2", "space_group": "P2_1/m", "property": "spin–orbit splittings at the band edges", "method": {"name": "r²SCAN with spin–orbit coupling", "program": "dft", "known_error": "In our tests on 11 semiconductors with no atom heavier than tellurium, r²SCAN's split-off energies were typically 5% under the measured ones (in Carrier and Wei, arXiv:cond-mat/0403409), while its gaps are usually too narrow, and its spin splittings have had only one test against measurement (Sakano et al., arXiv:1205.3005)."}, "notes": ["The bands, and so the gap, were made self-consistent with spin–orbit coupling, with no atom moved.", "The crystal has an inversion, which with time reversal keeps every level twofold, so no band's spins are split.", "Coordinates of k are in the reciprocal axes of the conventional cell.", "The remaining notes are on the crystal's structure and ground state.", "In a crystal of molecules, the gap in r²SCAN+rVV10 was typically 35 to 45% narrower than by G₀W₀ in our tests."], "structure": {"cell": {"a": 4.457, "b": 7.875, "c": 8.745, "beta": 100.91}, "sites": [["C", "2e", 0.1865, 0.25, 0.1268], ["C", "4f", 0.0599, 0.6007, 0.6959], ["C", "4f", 0.1085, 0.0964, 0.1873], ["H", "2e", 0.7319, 0.25, 0.4486], ["H", "4f", 0.1392, 0.0132, 0.6457], ["H", "4f", 0.1783, 0.5244, 0.147], ["N", "2e", 0.857, 0.25, 0.3566], ["Cl", "2e", 0.3712, 0.25, 0.9707], ["Cl", "2e", 0.5256, 0.25, 0.6239]], "relaxed_in": "r²SCAN+rVV10", "starting_structure": "a measured one from the Crystallography Open Database"}, "values": {"r²SCAN_gap_without_the_coupling_eV": 3.07, "r²SCAN_gap_with_the_coupling_eV": 3.06, "valence_top_at": "near k = (0.5, 0, −0.17)", "conduction_bottom_at": "zone-boundary point k = (0.5, 0, −0.5)", "valence_spin_splitting_meV": 0, "valence_spin_splitting_coefficient_α_eV_Å": 0, "conduction_spin_splitting_meV": 0, "conduction_spin_splitting_coefficient_α_eV_Å": 0}, "ground_state": {"method": "r²SCAN+rVV10", "program": "dft", "energy_above_hull_meV_per_atom": 236, "magnetic_order": "none"}, "notes_on_the_results": {"notes": ["Without the coupling, neither edge is a threefold level that lies clear of the other bands, so no split-off energy is given."]}, "run_times": {"this_property": ["r²SCAN single point (26 atoms, 45 k-points): 11 s on 4 vCPUs (Intel Xeon).", "r²SCAN single point (26 atoms, 144 k-points): 7 s on 16 vCPUs (AMD EPYC).", "r²SCAN single point with band energies, 2 runs (26 atoms, 45 k-points): 7 s (bands at 21 k-points) and 11 s (bands at 87 k-points) on 16 vCPUs (AMD EPYC).", "r²SCAN single point with band energies (26 atoms, 45 k-points, bands at 10 k-points): 14 s on 4 vCPUs (AMD EPYC).", "r²SCAN+SOC single point with band energies (26 atoms, 45 k-points, with a search for the band edges over many further k-points): 7 s on 16 vCPUs (AMD EPYC).", "Together these used 10 vCPU-minutes."]}}